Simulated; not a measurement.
{"formula": "Ca2LaMn2O7", "space_group": "Cmcm", "property": "Bader charges", "method": {"name": "r²SCAN+U (U = 1.7 eV on Mn), with Bader's analysis of the density", "program": "our DFT code", "known_error": "In our tests on over 100 crystals, our DFT code's and VASP's mean charges of an element differed by 0.01 e in the median, and by about 0.3 e at most, in perchlorates, where our DFT code's match a calculation with all the electrons."}, "notes": ["A Bader charge is not an oxidation state: in a salt it's usually smaller, and in an alloy it also counts how the atoms share the space.", "Our own script averages the atoms' charges, and gives any maximum of the density on a bond between two like atoms of a non-metal or metalloid to those atoms.", "Electrons between the atoms, as in an electride, count as an atom's unless the density has a maximum there.", "The remaining notes are on the crystal's structure and ground state.", "r²SCAN+U can choose the wrong magnetic order, or give one to a crystal that really has none."], "caution": "The crystal's structure or ground state is in some doubt; see the notes after the results.", "structure": {"cell": {"a": 19.097, "b": 5.507, "c": 5.416}, "sites": [["Ca", "8g", 0.1854, 0.2336, 0.25], ["La", "4c", 0, 0.2528, 0.25], ["Mn", "8g", 0.1029, 0.7491, 0.25], ["O", "4c", 0, 0.6973, 0.25], ["O", "8e", 0.0875, 0, 0], ["O", "8e", 0.3914, 0, 0], ["O", "8g", 0.199, 0.8043, 0.25]], "relaxed_in": "r²SCAN+U (U = 1.7 eV on Mn)", "starting_structure": "a calculated one from the Open Quantum Materials Database"}, "values": {"mean_charges_e": {"Ca": 1.59, "La": 2.15, "Mn": 1.9, "O": -1.3}, "mean_basin_volumes_Å3": {"Ca": 11.9, "La": 16.9, "Mn": 6.8, "O": 12.6}}, "ground_state": {"method": "r²SCAN+U", "program": "our DFT code", "energy_above_hull_meV_per_atom": 3, "magnetic_order": "antiferromagnetic", "kind_of_order_is_decided_in_this_method": false}, "notes_on_the_results": {"notes": ["The remaining notes are on the crystal's structure and ground state.", "The magnetic order is undecided, since the lowest states are too close to rank with confidence.", "The crystal comes out as a metal with its U, which suits insulators: a U favours moments, and an order of charges or orbitals that would open a gap can be missed."]}, "run_times": {"this_property": ["Our DFT code, r²SCAN+U single point with Bader charges (24 atoms, 336 k-points, spin-polarised): 87 s on 16 vCPUs (AMD EPYC)."]}}